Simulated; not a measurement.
{"series": "Guests put into the same voids of amorphous W₂N, in which only the guest changes", "guest": "Re", "host": "amorphous W₂N", "what": "One extra Re atom, put in turn into each cell's roomiest void and the roomiest that lies 4.5 Å or more from that, and the lowest way that was found out of the place in which it comes to rest. That can be the site of a host atom, which it has pushed away. These are single hops, often uphill or with neighbours moving too, and not a path across the film.", "method": "Plane-wave PAW DFT in our DFT code, in neutral cells at the host's own lattice, with a Gaussian smearing of 0.1 eV and no vibrational terms. r²SCAN relaxed the atoms to about 0.025 eV/Å, and ran climbing-image elastic bands to 0.06, at the one k-point (¼, ¼, ¼) and without the program's default test that a top has only one unstable direction. Its energies are single points with a search for lower electronic states, on a shifted 2×2×2 mesh, with a smooth cutoff centred on 510 eV, and are extrapolated to no smearing. PBEsol and RPBE have the same structures, scaled to the host's volume in that functional, with no relaxation or search of their own, so a very low barrier can come out negative. They start from r²SCAN's state, or for a foreign guest from V to Ni afresh, with a moment on it.", "search": "The learned potential PET-MAD-S 1.6 let the guest fall, up to six times, to any lower state that it found within 2 Å or behind a barrier under 0.3 eV. It then pulled it in up to 16 directions until it rested in a well 2 Å or more away, and relaxed up to six of those paths. r²SCAN ran up to four of the lowest. From r²SCAN's start, another learned potential then made bands to up to 32 points around the guest, and r²SCAN ran up to three of the lowest. Where r²SCAN met a lower start, both searches proposed again from there, for up to six rounds in all. r²SCAN's lowest band from the last start that moves the guest 1.8 Å or more is given, with any that ends in a well preferred.", "definitions": "The solution energy is the cell's with the guest, less the host's and that of an atom of the guest's element. Where the host relaxed to a lower state once the guest was taken out, that state is the reference (host_settled_by_eV). The barrier is the path's top over its start, and the top over the element is the sum of those two. Any settling of the glass along the path counts in its top and end. Where the guest's resting place includes the chief moves of a still lower state, which the same cell reached once a guest was taken out in another run, that one is the reference (host_settled_in_another_run_by_eV). An element's reference is its crystal, relaxed in each functional: hexagonal close-packed Re. A rate is (kT/h) exp(−barrier/kT), with that prefactor assumed, for a guest that is already at the start. It ignores the hop back, and so is no rate of diffusion. Neighbours lie within 0.45 Å of the sum of the two covalent radii. Charges and volumes are Bader's, and are null where the program warned of unstable basins at or beside the guest, and for Be, whose charges proved erratic. Moments are Hirshfeld's, and in a host that is otherwise no magnet a small one on the cell alone may be an artefact. atoms_near lists those within 3.6 Å of the guest, by their x, y and z from it in Å. band is at the one k-point, and gives each image's distance of the guest from its start in Å, and its energy in eV. Of the other bands, an unfinished one was usually stopped as too high, so its top is no saddle, and one to no well ends under 0.05 eV below its top. band's_warnings are the program's own codes. estimated_change_at_a_relaxed_volume_eV comes from the pressures and the bulk modulus, and isn't included in any value.", "lab_check": "This missed its check. It rests on three loose measurements of Cu's activation energy, with a mark of 25% on average. The last probably includes the energy of solution, and our mean top over the element is 58% under it. We found no value that we could use for amorphous Ta–N, Ta–Si–N, Ti–Si–N, W–N or a carbide. In 32 scored cases in metallic glasses the same barrier was on average 53% off, and too low in all. So these single hops' barriers and rates shouldn't be taken for those of long-range diffusion. No solution energy was checked.", "known_errors": "Sites differ, so in nitrides and carbides a case's mean solution energy has a standard error of about 0.24 eV (34% of its typical size), and its mean barrier one of 0.23 eV (18%). In other hosts those are 0.16 eV (26%) and 0.18 eV (16%). A missed path leaves a barrier too high, and a missed site leaves a solution energy too high and usually its barrier too low. A settling of the glass that no run exposed counts as binding, and leaves a solution energy too low. The later rounds of the search lowered the first round's top by over 0.1 eV in 161 of 791 voids. In 5% of hops the motion across the top is chiefly the host's, so the barrier of the guest's own step may differ. In 15 cases, a search twice as hard from another seed moved 90 solution energies by a mean of 0.24 eV (31% of their mean size): 22 down and 14 up by over 0.1 eV, and at worst by 2.0. It moved 88 barriers by a mean of 0.29 eV (22% of their mean size): 22 down and 24 up by over 0.1 eV, and at worst by 2.5. It moved those 15 cases' mean barriers by a mean of 0.16 eV (12% of their mean size). Going from the one k-point to the mesh moved 1309 barriers of voids and vacancies by a mean of 0.05 eV (5% of their mean size), and a 3×3×3 mesh then moved 16 voids' barriers by a mean of 0.02 eV (1% of their mean size). VASP's r²SCAN, on the same structures, differed from 23 barriers by a mean of 0.005 eV (0.5% of their mean size). The test of a top's order left 13 voids' barriers unchanged, 12 of them in metallic glasses. Three more, in trial cells of nitrides, gave no comparison, as the repeat found a lower start. No larger cell was tried.", "the_host": {"cells": "3 periodic cells with no surface, chosen from four or five for a low energy and no strong Bragg peak, though so small a cell can be partly ordered or demixed. Learned potentials quenched them from the melt (PET-MAD-S 1.6 at about 300 K/ps), with springs to keep hot anions from pairing. The learned PET-MAD-S 1.6 annealed each briefly and kept whichever of 520 or more local disturbances, swaps of unlike atoms among them, lowered it, and r²SCAN relaxed it to about zero stress. Such a glass can still settle further, and a deposited film can be more porous, less pure or crystalline.", "atoms_in_a_cell": {"N": 36, "W": 72}, "in_r²SCAN_without_spin": {"density_g_cm3": 16.05, "one_cell's_rough_bulk_modulus_GPa": 280, "states_at_the_Fermi_level_per_eV_and_atom": 0.44, "mean_Bader_charges_e": {"N": -1.51, "W": 0.76}}}, "over_the_voids": {"solution_energy_eV": {"count": 6, "mean": {"PBEsol": 0.8, "RPBE": 1.03}, "r²SCAN's_range": [0.12], "r²SCAN's_standard_error": 0.22, "methods'_agreement_beyond_0.05_eV": {"on_each_member's_sign": {"agree": 5, "disagree": 0, "too_close_to_tell": 1}, "on_each_pair's_order": {"agree": 13, "disagree": 1, "too_close_to_tell": 1}}}, "barrier_eV": {"count": 6, "mean": {"r²SCAN": 1.93, "PBEsol": 1.82, "RPBE": 1.78}, "r²SCAN's_range": [3.08], "r²SCAN's_standard_error": 0.25, "methods'_agreement_beyond_0.05_eV": {"on_each_member's_sign": {"agree": 6, "disagree": 0}, "on_each_pair's_order": {"agree": 10, "disagree": 2, "too_close_to_tell": 3}}}, "top_over_the_element_eV": {"count": 6, "mean": {"r²SCAN": 2.91, "PBEsol": 2.61, "RPBE": 2.82}, "r²SCAN's_standard_error": 0.22, "methods'_agreement_beyond_0.05_eV": {"on_each_member's_sign": {"agree": 6, "disagree": 0}, "on_each_pair's_order": {"agree": 12, "disagree": 2, "too_close_to_tell": 1}}}}, "voids": [{"cell": 1, "solution_energy_eV": {"PBEsol": 0.34, "RPBE": 0.9}, "barrier_eV": {"PBEsol": 1.35, "RPBE": 1.42}, "top_over_the_element_eV": {"PBEsol": 1.7, "RPBE": 2.32}, "end_over_start_eV": {"PBEsol": 0.24, "RPBE": 0.33}, "log10_of_the_hop's_rate_per_s": {"100 °C": {"r²SCAN": -6.6, "PBEsol": -5.4, "RPBE": -6.3, "spread": 1.2}, "400 °C": {"r²SCAN": 2.3, "PBEsol": 3.0, "RPBE": 2.5, "spread": 0.7}}, "in_r²SCAN": {"start's_distance_from_the_void_Å": 2.3, "at_the_start": {"neighbours": {"N": {"count": 3, "shortest_Å": 2.05, "mean_Å": 2.07}, "W": {"count": 9, "shortest_Å": 2.57, "mean_Å": 2.88}}, "charge_e": 0.48, "volume_Å³": 15.2, "moment_μB": 0.0}, "host_atoms_displaced_over_1_Å_at_the_start": {}, "rise_in_the_cell's_pressure_on_insertion_GPa": 0.86, "estimated_change_at_a_relaxed_volume_eV": {"solution_energy": -0.01, "barrier": 0.01}, "at_the_top": {"neighbours": {"N": {"count": 3, "shortest_Å": 2.02, "mean_Å": 2.1}, "W": {"count": 11, "shortest_Å": 2.69, "mean_Å": 3.17}}, "charge_e": 0.54, "volume_Å³": 17.6, "moment_μB": 0.0, "atoms_near": "N -0.10 1.96 -0.47; N 0.77 -1.98 0.11; N 0.23 -0.52 -2.07; W -0.68 -2.12 1.51; W 1.96 -1.24 -1.39; W 1.24 1.53 -2.04; W 1.40 2.47 0.97; W -1.43 2.52 0.99; N -1.19 -0.57 2.86; W -1.30 0.41 -2.86; N 1.30 1.34 2.70; W 2.27 -1.99 1.64; N -2.58 1.46 -1.77; W -2.91 -0.60 1.78; W 3.42 0.60 -0.28; W 0.76 -0.42 3.39; N -1.54 -2.86 -1.38; W -3.02 -1.74 -0.72; W -3.39 1.17 0.03"}, "moving_most_across_the_top": "the guest", "at_the_end": {"neighbours": {"N": {"count": 3, "shortest_Å": 1.92, "mean_Å": 2.03}, "W": {"count": 9, "shortest_Å": 2.75, "mean_Å": 3.01}}, "charge_e": 0.81, "volume_Å³": 15.3, "moment_μB": 0.0}, "jump_Å": 2.14, "neighbours_left_behind": 6, "other_atoms_that_moved_over_1_Å": [], "band": [[0.0, 0.0], [0.1, 0.08], [0.8, 0.97], [1.4, 1.39], [1.9, 0.7], [2.1, 0.36], [2.1, 0.25]], "other_bands'_tops_eV": ["1.39", "1.64 (unfinished)", "1.80 (unfinished)", "1.83 (unfinished)", "3.35 (unfinished)"], "moved_with_spin": false, "rise_in_the_cell's_pressure_from_start_to_top_GPa": -0.24}}, {"cell": 1, "solution_energy_eV": {"r²SCAN": 1.14, "PBEsol": 1.04, "RPBE": 1.2}, "barrier_eV": {"PBEsol": 1.29, "RPBE": 1.47}, "top_over_the_element_eV": {"r²SCAN": 2.8, "PBEsol": 2.34, "RPBE": 2.67}, "end_over_start_eV": {"PBEsol": 0.34, "RPBE": 0.5}, "log10_of_the_hop's_rate_per_s": {"100 °C": {"r²SCAN": -9.5, "PBEsol": -4.6, "RPBE": -7.0, "spread": 4.9}, "400 °C": {"r²SCAN": 0.8, "PBEsol": 3.5, "RPBE": 2.1, "spread": 2.7}}, "in_r²SCAN": {"start's_distance_from_the_void_Å": 0.7, "at_the_start": {"neighbours": {"N": {"count": 2, "shortest_Å": 2.1, "mean_Å": 2.1}, "W": {"count": 9, "shortest_Å": 2.5, "mean_Å": 2.8}}, "charge_e": 0.11, "volume_Å³": 15.9, "moment_μB": 0.0, "atoms_near": "N -1.09 0.62 1.69; N 0.10 0.37 -2.07; W 1.30 1.83 -1.10; W 1.18 -1.58 -1.72; W 1.86 -1.59 1.11; W -2.66 0.33 0.30; N -2.12 -1.68 0.24; W 0.69 0.88 2.50; W -0.99 2.62 0.56; W -1.75 1.28 -2.01; W -1.81 -1.69 -1.76; N 0.96 -2.95 -0.25; W 3.08 0.57 0.26; N 2.69 -0.07 -1.80; N 1.57 -0.93 2.96; N 0.66 3.49 -0.31"}, "host_atoms_displaced_over_1_Å_at_the_start": {}, "rise_in_the_cell's_pressure_on_insertion_GPa": 2.16, "estimated_change_at_a_relaxed_volume_eV": {"solution_energy": -0.08, "barrier": -0.01}, "at_the_top": {"neighbours": {"N": {"count": 3, "shortest_Å": 1.97, "mean_Å": 2.01}, "W": {"count": 7, "shortest_Å": 2.6, "mean_Å": 2.82}}, "charge_e": 0.59, "volume_Å³": 15.1, "moment_μB": 0.0}, "moving_most_across_the_top": "the guest", "at_the_end": {"neighbours": {"N": {"count": 3, "shortest_Å": 2.03, "mean_Å": 2.13}, "W": {"count": 8, "shortest_Å": 2.6, "mean_Å": 2.87}}, "charge_e": 0.25, "volume_Å³": 16.7, "moment_μB": 0.0}, "jump_Å": 3.1, "neighbours_left_behind": 8, "other_atoms_that_moved_over_1_Å": ["N 1.6", "W 1.2"], "band": [[0.0, 0.0], [0.3, 0.43], [0.9, 0.52], [1.4, 0.21], [1.8, 1.23], [2.1, 1.69], [2.3, 1.53], [2.5, 1.52], [2.9, 0.75], [3.0, 0.57], [3.1, 0.45]], "other_bands'_tops_eV": ["1.69", "1.80 (unfinished)", "1.83 (unfinished)", "1.85 (unfinished)", "1.85 (unfinished)"], "moved_with_spin": false, "rise_in_the_cell's_pressure_from_start_to_top_GPa": 0.16}}, {"cell": 2, "barrier_eV": {"PBEsol": 2.22, "RPBE": 1.91}, "end_over_start_eV": {"PBEsol": 1.26, "RPBE": 1.26}, "log10_of_the_hop's_rate_per_s": {"100 °C": {"r²SCAN": -15.2, "PBEsol": -17.1, "RPBE": -12.9, "spread": 4.2}, "400 °C": {"r²SCAN": -2.5, "PBEsol": -3.5, "RPBE": -1.1, "spread": 2.4}}, "host_settled_in_another_run_by_eV": {"r²SCAN": 0.68}, "in_r²SCAN": {"start's_distance_from_the_void_Å": 1.1, "at_the_start": {"neighbours": {"N": {"count": 2, "shortest_Å": 1.98, "mean_Å": 2.0}, "W": {"count": 9, "shortest_Å": 2.65, "mean_Å": 2.9}}, "charge_e": 0.26, "volume_Å³": 16.4, "moment_μB": 0.0, "atoms_near": "N -1.67 -0.05 1.07; N 2.01 0.24 0.08; W -1.24 2.11 1.01; W 1.56 1.22 1.83; W -1.10 -1.15 -2.24; W 1.89 0.59 -1.94; W -1.83 -2.15 0.15; N -0.24 -2.67 -1.11; W -2.83 0.35 -0.64; N 0.18 2.96 -0.09; W -0.28 2.25 -1.94; W -0.69 0.18 2.94; N 1.93 -1.48 -2.07; N 2.01 -2.50 0.68; N -0.70 0.63 -3.14; N -0.60 -2.93 1.59; W 1.12 -2.09 2.57; N 0.00 2.20 2.76"}, "host_atoms_displaced_over_1_Å_at_the_start": {}, "rise_in_the_cell's_pressure_on_insertion_GPa": 2.48, "estimated_change_at_a_relaxed_volume_eV": {"solution_energy": -0.08, "barrier": -0.08}, "at_the_top": {"neighbours": {"N": {"count": 2, "shortest_Å": 1.91, "mean_Å": 2.02}, "W": {"count": 8, "shortest_Å": 2.42, "mean_Å": 3.02}}, "charge_e": 0.45, "volume_Å³": 16.5, "moment_μB": 0.0, "atoms_near": "N 1.07 -0.43 1.52; N -1.22 0.47 -1.68; W -1.54 -1.59 -0.97; W -0.79 2.24 -0.57; W 2.47 -0.34 -0.14; N -0.12 2.52 1.38; N -0.59 -2.93 0.28; N -1.99 -0.38 2.42; N 1.92 -2.41 -0.80; W -3.16 0.02 0.75; W 1.10 1.23 2.81; N 2.48 0.39 -2.20; W 1.78 2.85 0.35; W 1.77 -1.41 -2.57; W -1.72 1.78 2.43"}, "moving_most_across_the_top": "the guest", "at_the_end": {"neighbours": {"N": {"count": 4, "shortest_Å": 1.98, "mean_Å": 2.08}, "W": {"count": 7, "shortest_Å": 2.56, "mean_Å": 2.94}}, "charge_e": 0.87, "volume_Å³": 14.9, "moment_μB": 0.0}, "jump_Å": 2.26, "neighbours_left_behind": 7, "other_atoms_that_moved_over_1_Å": ["W 1.8"], "band": [[0.0, 0.0], [0.1, 0.21], [0.4, 0.52], [0.8, 0.51], [0.9, 1.11], [1.5, 1.89], [2.0, 1.63], [2.1, 1.65], [2.2, 1.11], [2.3, 1.21]], "band's_warnings": ["neb_end_point"], "other_bands'_tops_eV": ["2.08", "2.17 (unfinished)", "2.72 (unfinished)", "2.89 (unfinished)"], "moved_with_spin": false, "rise_in_the_cell's_pressure_from_start_to_top_GPa": 0.99}}, {"cell": 2, "doubts": ["Some of these results are doubtful; see the notes after them."], "solution_energy_eV": {"r²SCAN": 1.46, "PBEsol": 1.43, "RPBE": 1.47}, "barrier_eV": {"r²SCAN": 1.68, "PBEsol": 1.58, "RPBE": 1.4}, "top_over_the_element_eV": {"r²SCAN": 3.14, "PBEsol": 3.02, "RPBE": 2.87}, "end_over_start_eV": {"r²SCAN": 0.82, "PBEsol": 0.93, "RPBE": 0.57}, "log10_of_the_hop's_rate_per_s": {"100 °C": {"r²SCAN": -9.8, "PBEsol": -8.5, "RPBE": -6.0, "spread": 3.8}, "400 °C": {"r²SCAN": 0.6, "PBEsol": 1.3, "RPBE": 2.7, "spread": 2.1}}, "host_settled_by_eV": {"r²SCAN": 1.16}, "in_r²SCAN": {"start's_distance_from_the_void_Å": 2.2, "at_the_start": {"neighbours": {"N": {"count": 2, "shortest_Å": 1.98, "mean_Å": 2.04}, "W": {"count": 8, "shortest_Å": 2.48, "mean_Å": 2.73}}, "charge_e": 0.07, "volume_Å³": 16.1, "moment_μB": 0.0, "atoms_near": "N 1.72 0.41 -0.88; N -1.85 -1.00 0.16; W -0.47 2.39 0.49; W 2.25 -0.91 0.85; W -0.95 -2.05 -1.30; W -2.21 0.43 1.51; W 0.76 -0.26 -2.60; W -0.81 -2.04 1.65; W 0.86 0.30 2.68; N -1.28 -0.67 -2.77; N 0.92 2.25 2.07; W 1.36 2.40 -1.64; N -0.62 3.08 -1.43; N 2.25 -2.68 -0.14"}, "host_atoms_displaced_over_1_Å_at_the_start": {"N": 1}, "rise_in_the_cell's_pressure_on_insertion_GPa": 3.47, "estimated_change_at_a_relaxed_volume_eV": {"solution_energy": -0.2, "barrier": -0.01}, "at_the_top": {"neighbours": {"N": {"count": 1, "shortest_Å": 2.16, "mean_Å": 2.16}, "W": {"count": 9, "shortest_Å": 2.41, "mean_Å": 2.8}}, "charge_e": -0.57, "volume_Å³": 18.0, "moment_μB": 0.0, "atoms_near": "N -1.92 -0.46 -0.89; W 2.31 0.17 -0.66; W -1.42 -1.88 0.65; W -2.13 1.25 0.20; W 0.81 1.67 1.98; W 0.11 2.68 -1.01; W -0.98 -1.01 -2.53; W 0.98 -2.07 2.09; W -1.02 -0.15 2.94; W 0.65 -2.98 -0.78; N 1.74 1.70 -2.00; N 2.39 -1.78 -1.23; N 1.13 -0.14 3.05; N 1.46 3.02 0.58; N -2.58 1.00 2.13; N -1.47 3.16 0.36"}, "moving_most_across_the_top": "the guest", "at_the_end": {"neighbours": {"W": {"count": 11, "shortest_Å": 2.38, "mean_Å": 2.83}}, "charge_e": -0.67, "volume_Å³": 17.6, "moment_μB": 0.0}, "jump_Å": 2.29, "neighbours_left_behind": 4, "other_atoms_that_moved_over_1_Å": ["N 1.1", "W 1.1"], "band": [[0.0, 0.0], [0.2, 0.14], [0.4, 0.55], [0.5, 1.02], [1.2, 1.38], [1.6, 1.55], [1.9, 1.31], [2.1, 1.39], [2.3, 1.44], [2.4, 0.71], [2.3, 0.68]], "other_bands'_tops_eV": ["2.07", "2.20", "2.27", "2.20 (unfinished)", "2.70 (unfinished)"], "moved_with_spin": false, "rise_in_the_cell's_pressure_from_start_to_top_GPa": 0.09}, "notes_on_the_results": {"doubts": ["The host settled by 1.2 eV around this guest, so its cell is no longer quite the one that other guests met."]}}, {"cell": 3, "solution_energy_eV": {"r²SCAN": 0.12, "PBEsol": -0.02, "RPBE": 0.45}, "barrier_eV": {"r²SCAN": 3.08, "PBEsol": 2.64, "RPBE": 2.84}, "top_over_the_element_eV": {"r²SCAN": 3.2, "PBEsol": 2.62, "RPBE": 3.29}, "end_over_start_eV": {"r²SCAN": 2.65, "PBEsol": 2.37, "RPBE": 2.47}, "log10_of_the_hop's_rate_per_s": {"100 °C": {"r²SCAN": -28.7, "PBEsol": -22.8, "RPBE": -25.4, "spread": 5.9}, "400 °C": {"r²SCAN": -9.9, "PBEsol": -6.6, "RPBE": -8.1, "spread": 3.3}}, "in_r²SCAN": {"start's_distance_from_the_void_Å": 2.2, "at_the_start": {"neighbours": {"N": {"count": 3, "shortest_Å": 1.94, "mean_Å": 2.16}, "W": {"count": 8, "shortest_Å": 2.51, "mean_Å": 2.91}}, "charge_e": 0.35, "volume_Å³": 16.6, "moment_μB": 0.0}, "host_atoms_displaced_over_1_Å_at_the_start": {"N": 2, "W": 1}, "rise_in_the_cell's_pressure_on_insertion_GPa": 1.76, "estimated_change_at_a_relaxed_volume_eV": {"solution_energy": -0.05, "barrier": 0.04}, "at_the_top": {"neighbours": {"N": {"count": 4, "shortest_Å": 1.97, "mean_Å": 2.19}, "W": {"count": 9, "shortest_Å": 2.45, "mean_Å": 3.0}}, "charge_e": 0.79, "volume_Å³": 14.9, "moment_μB": 0.0}, "moving_most_across_the_top": "the guest", "at_the_end": {"neighbours": {"N": {"count": 5, "shortest_Å": 1.96, "mean_Å": 2.3}, "W": {"count": 7, "shortest_Å": 2.42, "mean_Å": 2.83}}, "charge_e": 0.74, "volume_Å³": 14.7, "moment_μB": 0.0}, "jump_Å": 2.69, "neighbours_left_behind": 9, "other_atoms_that_moved_over_1_Å": [], "band": [[0.0, 0.0], [0.9, 1.79], [1.4, 1.9], [0.9, 1.15], [0.6, 0.75], [1.3, 1.51], [1.9, 2.32], [2.4, 3.03], [2.7, 2.64]], "other_bands'_tops_eV": ["3.32 (unfinished)", "3.59 (unfinished)", "4.11 (unfinished)"], "proposed_paths_that_gave_no_band": 1, "moved_with_spin": false, "rise_in_the_cell's_pressure_from_start_to_top_GPa": -0.79}}, {"cell": 3, "solution_energy_eV": {"r²SCAN": 0.72, "PBEsol": 0.54, "RPBE": 0.58}, "barrier_eV": {"r²SCAN": 1.64, "PBEsol": 1.81}, "top_over_the_element_eV": {"r²SCAN": 2.36, "PBEsol": 2.35, "RPBE": 2.24}, "end_over_start_eV": {"r²SCAN": 0.75, "PBEsol": 1.05, "RPBE": 0.94}, "log10_of_the_hop's_rate_per_s": {"100 °C": {"r²SCAN": -9.3, "PBEsol": -11.6, "RPBE": -9.6, "spread": 2.3}, "400 °C": {"r²SCAN": 0.9, "PBEsol": -0.4, "RPBE": 0.7, "spread": 1.3}}, "in_r²SCAN": {"start's_distance_from_the_void_Å": 1.3, "at_the_start": {"neighbours": {"N": {"count": 2, "shortest_Å": 2.02, "mean_Å": 2.05}, "W": {"count": 10, "shortest_Å": 2.57, "mean_Å": 2.87}}, "charge_e": -0.06, "volume_Å³": 16.4, "moment_μB": 0.0, "atoms_near": "N -0.75 0.28 -1.85; N 1.29 1.64 -0.13; W -1.50 -1.86 0.95; W 2.54 0.28 0.87; W -2.40 1.02 -0.77; W -1.25 1.48 1.92; W 1.41 -2.22 0.99; W 1.28 1.35 -2.14; W -1.25 -1.74 -1.98; N 0.03 -1.85 2.45; W 2.13 -1.37 -1.75; W 0.64 -0.02 3.05; W 0.18 3.26 0.17; N 1.30 -3.03 -0.80; N 2.01 1.46 2.46"}, "host_atoms_displaced_over_1_Å_at_the_start": {"N": 2, "W": 1}, "rise_in_the_cell's_pressure_on_insertion_GPa": 3.57, "estimated_change_at_a_relaxed_volume_eV": {"solution_energy": -0.21, "barrier": -0.11}, "at_the_top": {"neighbours": {"N": {"count": 2, "shortest_Å": 2.11, "mean_Å": 2.18}, "W": {"count": 10, "shortest_Å": 2.43, "mean_Å": 2.92}}, "charge_e": 0.03, "volume_Å³": 15.9, "moment_μB": 0.0, "atoms_near": "N 0.02 0.51 -2.04; N 0.47 -1.18 1.86; W -1.97 -1.42 -0.15; W 1.65 -1.91 0.31; W -1.74 1.44 -1.29; N 1.39 2.29 -0.49; W -0.83 2.18 1.49; W 1.04 0.60 2.51; W 2.65 0.91 0.25; W -0.78 -1.34 -2.62; W 2.07 -0.78 -2.31; N 1.28 -2.55 -1.55; N -2.65 -1.04 1.65; N -0.90 0.94 3.09; W 1.50 2.00 -2.46; W -3.27 0.77 1.07"}, "moving_most_across_the_top": "W, 2.4 Å from the guest", "at_the_end": {"neighbours": {"N": {"count": 3, "shortest_Å": 2.01, "mean_Å": 2.15}, "W": {"count": 8, "shortest_Å": 2.62, "mean_Å": 2.91}}, "charge_e": 0.3, "volume_Å³": 17.1, "moment_μB": 0.0}, "jump_Å": 2.05, "neighbours_left_behind": 6, "other_atoms_that_moved_over_1_Å": ["W 1.9"], "band": [[0.0, 0.0], [0.1, 0.22], [0.2, 0.2], [0.2, 0.42], [0.5, 0.82], [0.8, 1.5], [1.0, 1.37], [1.3, 1.21], [1.6, 1.0], [1.9, 0.44], [2.0, 0.54]], "band's_warnings": ["neb_end_point"], "other_bands'_tops_eV": ["2.35", "1.92 (unfinished)", "2.03 (unfinished)", "2.36 (unfinished)", "2.39 (unfinished)", "2.55 (unfinished)"], "moved_with_spin": false, "rise_in_the_cell's_pressure_from_start_to_top_GPa": 0.85}}], "run_times": ["a search for paths on the learned potential PET-MAD-S 1.6 (109 atoms): 4,394 s on 16 vCPUs (AMD EPYC).", "r²SCAN relaxations and elastic bands in our DFT code, for a guest in a void, 13 runs (109 atoms): 1,198 to 3,510 s each on 16 vCPUs (AMD EPYC 9755, Intel Xeon, Intel Xeon 6975P-C).", "searches for saddles and their ends with a learned potential, and not DFT, 8 runs (109 atoms): 63 to 189 s each on one shared H100.", "searches for lower electronic states, and single points in r²SCAN, PBEsol and RPBE, in our DFT code, 4 runs (108 to 109 atoms): 1,469 to 5,249 s each on 16 vCPUs (AMD EPYC 9755).", "a search for paths on the learned potential PET-MAD-S 1.6, 3 runs (109 atoms): 1,358 to 2,787 s each on 4 vCPUs (AMD EPYC, Intel Xeon).", "r²SCAN relaxations and elastic bands in our DFT code, for a guest in a void, 4 runs (109 atoms): 25 to 124 s each on one H100.", "searches for lower electronic states, and single points in r²SCAN, PBEsol and RPBE, in our DFT code, 4 runs (108 to 109 atoms): 32 to 131 s each on one H100.", "r²SCAN relaxation of an element's crystal in our DFT code (2 atoms): 13 s on 8 vCPUs (AMD EPYC).", "PBEsol relaxation of an element's crystal in our DFT code (2 atoms): 9 s on 8 vCPUs (AMD EPYC).", "RPBE relaxation of an element's crystal in our DFT code (2 atoms): 10 s on 8 vCPUs (AMD EPYC).", "searches for lower electronic states, and single points in r²SCAN, PBEsol and RPBE, in our DFT code, 3 runs (108 atoms): 32 to 42 s each on one H200."]}